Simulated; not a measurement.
{"fragment": "CH2CC", "formula": "C3H2", "face": "Ir(211)", "about": "Part of a network of reactions for the thermal atomic layer deposition of Ir on itself. The slab was cut from the crystal at rev-vdW-DF2's lattice (a = 3.859 Å), and is 8.5 Å thick, with its lowest 50% of atoms held. It has (111) terraces three atoms wide, between (100) steps. In rev-vdW-DF2's tests of this slab with Cl, CO and an adatom, a finer k-mesh than the energies' moved an energy of adsorption by up to 0.008 eV (0.4%), a wider cell (where the site was the same) by 0.009 eV (0.5%), and more held layers by 0.02 eV (1.2%), where the percentages are of those energies' mean size.", "method": "Plane-wave PAW DFT. rev-vdW-DF2 made the structures and vibrations, from starts that learned potentials proposed, and r²SCAN+rVV10, optB88-vdW and RPBE are single points on those structures. optB88-vdW is close kin to rev-vdW-DF2, so their agreement shows little, and RPBE has no dispersion, so it binds large fragments too weakly. A star marks what is adsorbed. Each fragment is alone in its cell on a clean face, where a film that grows is crowded and rough. Energies are electronic, with no zero-point energy unless they say so. The slab is Ir72, with its lowest 36 atoms held, in a cell of 1.09 nm² by 25 Å, with a dipole correction. Its k-mesh is 2×2 shifted for structures and 3×3 shifted for energies, which are extrapolated from a Gaussian smearing of 0.2 eV. Each energy had a search for lower electronic states. rev-vdW-DF2's also tested for a magnet, and the other methods have spin only where it found one. Free molecules and solids were relaxed in rev-vdW-DF2 too, in cells and meshes of their own, and each method has one cutoff for them and the slab. Atoms count as bonded within 1.22 times the sum of their covalent radii plus 0.1 Å, and hollows of different stacking aren't told apart. Wavenumbers are with the slab held still, so by the reduced mass the stretch of a bond to one of its atoms is too low, by up to about half where that atom is much the lighter.", "search": "The learned potential PET-MAD relaxed 112 starts, which were made by docking it at random sites. It then tried 64 changes to the lowest. Another learned potential relaxed 144 more starts. DFT relaxed 2 of the proposed structures.", "known_errors": ["Against 9 binding energies of H, O and small molecules on Ru, Rh and Ir, derived from measurements, the mean absolute error was 0.33 eV (29% of the mean size) in rev-vdW-DF2, 0.49 (43%) in r²SCAN+rVV10, 0.33 (29%) in optB88-vdW and 0.29 (25%) in RPBE. In rev-vdW-DF2, all of them were too strong. RPBE's error is mostly that of NH₃ and two alkanes, which it binds too weakly or not at all. In rev-vdW-DF2, 7 differences between them of over 0.2 eV (0.61 on average) were 25% off, and 100% had the right sign. So rev-vdW-DF2 missed our pass mark (0.2 eV and 25%, with differences under 50% off and 85% right in sign). Trends between faces are barely tested. No measured case had a halogen, a precursor or a large ligand, or was on Mo or a compound.", "A random 75 early fragments were searched again, about three times as hard and from another seed. In rev-vdW-DF2 that found a state over 0.1 eV lower (3% of a mean formation energy) in 6 of them, by at most 0.8 eV. The larger ones among them had had about 50 to 65 starts on PET-MAD, where later ones have 112."], "first_starts_that_became_something_else_on_PET-MAD": {"cyclo[CCCH2]*": 1}, "formation_energy_eV": {"reaction": "3 CH4(g) → CH2CC* + 5 H2(g)", "rev-vdW-DF2": 2.34, "r²SCAN+rVV10": 2.52, "optB88-vdW": 2.5, "RPBE": 3.41, "range": "1.07 eV, 40% of their mean size (0.18 eV without RPBE)", "signs": "agree"}, "in_rev-vdW-DF2": {"bonded": "C to 3 Ir; C to 2 Ir; C to 1 Ir", "bonds_to_the_slab_Å": {"C1–Ir(s)": [2.04, 2.04, 2.06], "C2–Ir(s)": [2.07, 2.22], "C3–Ir(s)": [2.17]}, "own_bonds_Å": {"C1–C2": 1.45, "C2–C3": 1.43, "C3–H4": 1.09, "C3–H5": 1.09}, "bader_charge_e": -0.53, "bader_charges_e": {"C1": -0.36, "C2": -0.2, "C3": -0.09, "H4": 0.06, "H5": 0.06}, "work_function_eV": {"clean": 5.53, "with_it": 5.22}, "d_band_centre_of_the_bonded_atoms_when_clean_eV": -2.1, "largest_move_of_a_slab_atom_Å": 0.17, "wavenumbers_cm-1": "192 288 399 411 445 502 612 720 920 959 1051 1267 1414 3007 3098", "poses_and_their_eV_above_it_on_the_structures_mesh": [["C to 3 Ir; C to 2 Ir; C to 1 Ir", 0.0], ["C to 2 Ir (×2); C to 1 Ir", 0.62]], "structure_Å": "C1 0.00 0.00 0.09; C2 -0.71 -0.92 0.95; C3 -1.70 -0.59 1.93; H4 -1.96 -1.33 2.70; H5 -1.80 0.46 2.23; Ir(s) 0.93 -1.07 -1.38; Ir(s) -1.29 0.71 -1.35; Ir(s) 1.20 1.52 -0.55; Ir(s) -2.75 -1.08 0.10; Ir(s) -0.55 -2.79 0.06"}, "run_times": ["a search for a fragment's poses with the learned potential PET-MAD (77 atoms): 474 s on 16 vCPUs (Intel Xeon).", "relaxations with a learned potential, and not DFT (77 atoms): 20 s on one shared H100.", "rev-vdW-DF2 relaxation of a slab, 3 runs (72 to 77 atoms): 37 to 100 s each on 16 vCPUs (AMD EPYC, Intel Xeon).", "rev-vdW-DF2 single point on a slab, with a search for lower electronic states, 3 runs (72 to 77 atoms): 23 to 314 s each on 16 vCPUs (AMD EPYC).", "r²SCAN+rVV10 single point on a slab, with a search for lower electronic states, 2 runs (72 to 77 atoms): 120 to 589 s each on 16 vCPUs (AMD EPYC, Intel Xeon).", "optB88-vdW single point on a slab, with a search for lower electronic states, 2 runs (72 to 77 atoms): 48 to 63 s each on 16 vCPUs (AMD EPYC, Intel Xeon).", "RPBE single point on a slab, with a search for lower electronic states, 2 runs (72 to 77 atoms): 37 to 57 s each on 16 vCPUs (AMD EPYC).", "rev-vdW-DF2 force constants of an adsorbate by finite differences in the DFT code (77 atoms): 609 s on 16 vCPUs (AMD EPYC)."]}